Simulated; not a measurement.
{"step": "Mo(CH3NCH2)* → Mo* + CH3NCH2*", "face": "hexagonal MoSi₂(10-11)", "about": "Part of a network of reactions for the thermal atomic layer deposition of MoSi2 on itself. The slab was cut from the crystal at rev-vdW-DF2's lattice (a = 4.612, c = 6.600 Å), and is 6.8 Å thick, with its lowest 45% of atoms held and Si outermost. In rev-vdW-DF2 it had the lowest surface energy, by only 0.7%, of 24 endings of 6 low-index faces that aren't polar, each in its smallest cell, at chemical potentials midway between those of the film's equilibria with its two neighbouring solids. In rev-vdW-DF2's tests of this slab with Cl, CO and an adatom, a finer k-mesh than the energies' moved an energy of adsorption by up to 0.02 eV (1.5%), a wider cell (where the site was the same) by 0.02 eV (1.3%), and more held layers by 0.03 eV (2.0%), where the percentages are of those energies' mean size. The solid MoSi2 of a cycle's reactions is the usual form, against which this one's static energy is +0.028 eV an atom in rev-vdW-DF2. The film is taken to be this form of the crystal, though it may grow in another, or be amorphous.", "method": "Plane-wave PAW DFT in our DFT code. rev-vdW-DF2 made the structures and vibrations, from starts that learned potentials proposed, and r²SCAN+rVV10, optB88-vdW and RPBE are single points on those structures. optB88-vdW is close kin to rev-vdW-DF2, so their agreement shows little, and RPBE has no dispersion, so it binds large fragments too weakly. A star marks what is adsorbed. Each fragment is alone in its cell on a clean face, where a film that grows is crowded and rough. Energies are electronic, with no zero-point energy unless they say so. The slab is Mo18Si42, with its lowest 27 atoms held, in a cell of 1.07 nm² by 22.5 Å, with a dipole correction. Its k-mesh is 2×2 shifted for structures and 3×3 for energies, which are extrapolated from a Gaussian smearing of 0.2 eV. Each energy had a search for lower electronic states. rev-vdW-DF2's also tested for a magnet, and the other methods have spin only where it found one. Wavenumbers are with the slab held still, so by the reduced mass the stretch of a bond to one of its atoms is too low, by up to about half where that atom is much the lighter. Reactants and products are each at their lowest found, and apart, from runs that aren't among those timed here. Atoms count as bonded within 1.22 times the sum of their covalent radii plus 0.1 Å, and hollows of different stacking aren't told apart.", "search": "The learned potential PET-MAD began 18 scans and 40 guesses with the bonds half made, and refined the lowest, which it also tried at 24 other places. Another learned potential climbed from 32 copies of the lowest tops. DFT tried 2 of the lowest paths, and a lower one may exist. Moves between sites and conformers are taken to be faster than the step. One calculator jumped between all these structures, which is the likely cause of any warning on its trajectory's energy.", "known_errors": ["Against 15 barriers of small molecules on Ru, Rh, Ir and NiAl, derived from measurements (three are those of functionals that match molecular beams, one of them RPBE), the mean absolute error was 0.41 eV (46% of the mean size) in rev-vdW-DF2, 0.50 (55%) in r²SCAN+rVV10, 0.35 (39%) in optB88-vdW and 0.16 (18%) in RPBE. On average rev-vdW-DF2 put the 7 from the gas 0.56 eV (77%) too low, the 5 splittings on the surface 0.29 eV (31%) too low and the 3 recombinations 0.28 eV (22%) too high. In rev-vdW-DF2, 29 differences between them of over 0.2 eV (0.87 on average) were 58% off, and 86% had the right sign. So rev-vdW-DF2 missed our pass mark (0.2 eV and 25%, with differences under 50% off and 85% right in sign). RPBE met it. Trends between faces are barely tested. No measured case had a halogen, a precursor or a large ligand, or was on Mo or a silicide.", "In all 26 whole reactions that were checked against tabulated enthalpies (of metal halides, carbonyls and RuO₄), all four methods put the way from the gaseous precursor to the film too far uphill, by a mean 1.6 to 1.9 eV a molecule (47% to 57% of the mean size). Their spread doesn't show this error, and how it's shared among the steps is unknown.", "A random 162 steps were searched again on PET-MAD alone, about three times as hard and from another seed. In rev-vdW-DF2 its top was over 0.1 eV lower (about 14% of a typical barrier) in 24, and that much higher in 11. Only 10 of the lower ones were converged saddles that lead to the products, and those were at most 0.5 eV lower.", "As a test of the program alone, VASP made r²SCAN+rVV10 single points on the same structures for 1099 steps of smaller fragments without spin. Its barriers differed from our DFT code's by a mean 0.004 eV (0.6% of their mean size), and by at most 0.03."], "outcome": "The top is a saddle that was converged on DFT's forces, with a negative curvature along its mode. DFT relaxations from its two sides gave the structures before and after it. Those could stop at 0.05 eV/Å, so either may be a shelf and no true minimum.", "top_above_the_reactants_eV": {"rev-vdW-DF2": 1.06, "r²SCAN+rVV10": 1.27, "optB88-vdW": 0.94, "RPBE": 1.22, "range": "0.33 eV, 29% of their mean size (0.33 eV without RPBE)"}, "reaction_energy_eV": {"rev-vdW-DF2": 0.15, "r²SCAN+rVV10": 0.38, "optB88-vdW": 0.06, "RPBE": 0.48, "range": "0.42 eV, 157% of their mean size (0.32 eV without RPBE)", "signs": "agree"}, "rates": {"about": "By transition-state theory, at kT/h over the highest in free energy of the top and the two sides, with no tunnelling, diffusion or count of equivalent paths. Where two fragments meet, a constant is per site, and is to be multiplied by both coverages. The adsorbate's atoms vibrate harmonically on a rigid slab, with imaginary modes and those under 50 cm⁻¹ raised to that, which understates the entropy of what is loosely bound.", "°C": [200, 300, 400], "forward": {"rev-vdW-DF2_zero_point_change_to_the_top_eV": 0.01, "rev-vdW-DF2_prefactor_over_the_top_at_300_°C_per_s": "1.7e+12", "log10_rate_constant_per_s": {"rev-vdW-DF2": [0.9, 2.9, 4.3], "r²SCAN+rVV10": [-1.3, 1.0, 2.7], "optB88-vdW": [2.1, 3.9, 5.1], "RPBE": [-0.9, 1.4, 3.0], "range": [3.4, 2.9, 2.4], "range_without_RPBE": [3.4, 2.9, 2.4]}}, "backward": {"rev-vdW-DF2_zero_point_change_to_the_top_eV": -0.01, "rev-vdW-DF2_prefactor_over_the_top_at_300_°C_per_s": "5.9e+12", "log10_rate_constant_per_s": {"rev-vdW-DF2": [3.3, 5.0, 6.1], "r²SCAN+rVV10": [3.5, 5.1, 6.3], "optB88-vdW": [3.5, 5.1, 6.3], "RPBE": [5.0, 6.4, 7.3], "range": [1.7, 1.4, 1.2], "range_without_RPBE": [0.2, 0.1, 0.2]}}}, "in_rev-vdW-DF2": {"apart": {"Mo(CH3NCH2)*": "Mo to 2 Mo and 3 Si; C to 1 Si", "Mo*": "Mo to 2 Mo and 4 Si", "CH3NCH2*": "C to 1 Si; N to 1 Mo and 1 Si"}, "along_the_path": {"before": {"eV_against_the_top_on_the_structures_mesh": -0.46, "parting_Mo1–N5_Å": 2.22, "bonded": "Mo to 2 Mo and 5 Si; C to 1 Si; N to 1 Si"}, "top": {"eV_against_the_top_on_the_structures_mesh": 0.0, "parting_Mo1–N5_Å": 3.26, "bonded": "Mo to 3 Mo and 3 Si; C to 1 Si; N to 1 Si"}, "after": {"eV_against_the_top_on_the_structures_mesh": -0.14, "parting_Mo1–N5_Å": 4.09, "bonded": "Mo to 3 Mo and 3 Si; C to 1 Si; N to 1 Si"}}, "at_the_top": {"bonds_to_the_slab_Å": {"Mo1–Si(s)": [2.41, 2.49, 2.59], "Mo1–Mo(s)": [2.49, 3.01, 3.33], "C2–Si(s)": [1.94], "N5–Si(s)": [1.78]}, "own_bonds_Å": {"C2–H3": 1.11, "C2–H4": 1.1, "C2–N5": 1.47, "N5–C6": 1.46, "C6–H7": 1.1, "C6–H8": 1.1, "C6–H9": 1.1}, "bader_charge_e": -1.01, "bader_charges_e": {"Mo1": 0.28, "C2": -0.3, "H3": 0.01, "H4": 0.01, "N5": -1.39, "C6": 0.33, "H7": 0.02, "H8": 0.01, "H9": 0.01}, "work_function_eV": {"clean": 5.07, "with_it": 4.29}, "d_band_centre_of_the_bonded_atoms_when_clean_eV": -0.16, "largest_move_of_a_slab_atom_Å": 1.2, "wavenumbers_cm-1": "60i 152 154 164 173 176 198 258 293 457 612 754 918 1077 1090 1113 1139 1209 1392 1418 1424 1448 2878 2897 2936 2962 3013", "structure_Å": "Mo1 0.00 0.00 0.18; C2 2.84 1.85 1.42; H3 3.82 2.32 1.66; H4 2.06 2.31 2.05; N5 2.89 0.40 1.62; C6 3.33 -0.03 2.95; H7 3.34 -1.13 3.00; H8 2.64 0.35 3.71; H9 4.35 0.34 3.18; Si(s) -0.91 0.40 -2.21; Mo(s) 1.60 -0.12 -1.72; Mo(s) -2.95 -0.75 -1.16; Mo(s) 0.10 2.65 -1.25; Si(s) -1.23 -2.07 0.15; Si(s) -2.07 1.37 0.01; Si(s) 2.44 2.06 -0.47; Si(s) 3.31 -0.50 0.15"}}, "notes_on_the_results": {"doubts": ["The top moves an atom of the slab by 1.2 Å, so it doesn't simply lie on the face as that was cut."]}, "run_times": ["a search for a fragment's poses with the learned potential PET-MAD (69 atoms): 615 s on 16 vCPUs (AMD EPYC).", "a search for a step's saddles with the learned potential PET-MAD (69 atoms): 1,635 s on 16 vCPUs (Intel Xeon).", "rev-vdW-DF2 search for a saddle and its ends in our DFT code, with the learned potential PET-MAD choosing the steps (69 atoms): 444 s on 16 vCPUs (AMD EPYC).", "rev-vdW-DF2 relaxation of a slab in our DFT code (60 atoms): 35 s on 16 vCPUs (Intel Xeon).", "rev-vdW-DF2 single point on a slab in our DFT code, with a search for lower electronic states, 3 runs (60 to 69 atoms): 17 to 558 s each on 16 vCPUs (AMD EPYC, Intel Xeon).", "r²SCAN+rVV10 single point on a slab in our DFT code, with a search for lower electronic states, 2 runs (60 to 69 atoms): 61 to 168 s each on 16 vCPUs (AMD EPYC).", "optB88-vdW single point on a slab in our DFT code, with a search for lower electronic states, 2 runs (60 to 69 atoms): 32 to 101 s each on 16 vCPUs (AMD EPYC, Intel Xeon).", "RPBE single point on a slab in our DFT code, with a search for lower electronic states, 2 runs (60 to 69 atoms): 16 to 34 s each on 16 vCPUs (AMD EPYC, Intel Xeon).", "searches for saddles and their ends with a learned potential, and not DFT (69 atoms): 39 s on one shared H100.", "rev-vdW-DF2 force constants of an adsorbate by finite differences in our DFT code, 2 runs (69 atoms): 390 to 392 s each on 16 vCPUs (Intel Xeon)."]}